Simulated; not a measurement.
{"formula": "MgTiPtZn", "space_group": "F-43m", "property": "plasma frequency and Fermi velocity", "method": {"name": "r²SCAN", "program": "The DFT code and BoltzTraP2 26.3.1", "known_error": "In our tests on 28 metals, its plasma frequencies missed the measured ones by 13% in the median and were mostly too high, most of all in the magnets Fe and FeSn, at 1.7 and 2.6 times the measured."}, "notes": ["BoltzTraP2 interpolated the bands from 120 irreducible k-points. The sums over the Fermi surface are at 300 K, without spin–orbit coupling. The plasma frequency is Drude's, unscreened. All electrons are taken to have one mean free path λ, which isn't calculated. Correlations that make electrons heavier are left out."], "structure": {"cell": {"a": 6.284}, "sites": [["Mg", "4a", 0, 0, 0], ["Ti", "4b", 0.5, 0.5, 0.5], ["Pt", "4c", 0.25, 0.25, 0.25], ["Zn", "4d", 0.75, 0.75, 0.75]], "relaxed_in": "r²SCAN", "starting_structure": "a calculated one from the Open Quantum Materials Database"}, "values": {"plasma_frequency_eV": 2.63, "rms_fermi_velocity_1e5_m_per_s": 2.65, "resistivity_times_mean_free_path_1e-16_ohm_m2": 23.1}, "ground_state": {"method": "r²SCAN", "program": "dft", "energy_above_hull_meV_per_atom": 27, "magnetic_order": "none"}, "notes_on_the_results": {"notes": ["On their own k-mesh, these sums have 0.59 states per eV and atom at the Fermi level."]}, "run_times": {"this_property": ["r²SCAN single point with band energies, 3 runs (4 atoms, 9×9×9 k-mesh): from 7 s (bands at 56 k-points) to 18 s (bands at 320 k-points) on 4 vCPUs (AMD EPYC), summing to 35 s.", "BoltzTraP2, band interpolation and Boltzmann transport, 2 runs (4 atoms, 3 bands): 5 s (56 irreducible k-points) and 8 s (120 irreducible k-points) on 4 vCPUs (AMD EPYC).", "Together these used 3.2 vCPU-minutes."]}}